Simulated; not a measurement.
{"fragment": "AlH2(Me-amd)", "formula": "AlC4H11N2", "abbreviations": {"Me-amd": "N,N'-dimethylacetamidinate, C4H9N2"}, "face": "θ-CuAl₂(101)", "about": "Part of a network of reactions for the thermal atomic layer deposition of CuAl2 on itself. The slab was cut from the crystal at rev-vdW-DF2's lattice (a = 6.044, c = 4.870 Å), and is 6.3 Å thick, with its lowest 42% of atoms held and Al and Cu outermost. In rev-vdW-DF2 its surface energy is 20% above that of the lowest face that was tried, (001), at chemical potentials midway between those of the film's equilibria with its two neighbouring solids. In rev-vdW-DF2's tests of this slab with Cl, CO and an adatom, a finer k-mesh than the energies' moved an energy of adsorption by up to 0.03 eV (2.5%), a wider cell (where the site was the same) by 0.01 eV (1.1%), and more held layers by 0.11 eV (10.4%), where the percentages are of those energies' mean size. By rev-vdW-DF2's static energies this ending would take up more Al even at the film's Al-poor limit, so a lone fragment here binds to a face that would probably be partly covered. The film is taken to be this form of the crystal, though it may grow in another, or be amorphous.", "method": "Plane-wave PAW DFT. rev-vdW-DF2 made the structures and vibrations, from starts that learned potentials proposed, and r²SCAN+rVV10, optB88-vdW and RPBE are single points on those structures. optB88-vdW is close kin to rev-vdW-DF2, so their agreement shows little, and RPBE has no dispersion, so it binds large fragments too weakly. A star marks what is adsorbed. Each fragment is alone in its cell on a clean face, where a film that grows is crowded and rough. Energies are electronic, with no zero-point energy unless they say so. The slab is Al48Cu24, with its lowest 30 atoms held, in a cell of 1.41 nm² by 25 Å, with a dipole correction. Its k-mesh is 2×2 shifted for structures and 3×3 shifted for energies, which are extrapolated from a Gaussian smearing of 0.2 eV. Each energy had a search for lower electronic states. rev-vdW-DF2's also tested for a magnet, and the other methods have spin only where it found one. Free molecules and solids were relaxed in rev-vdW-DF2 too, in cells and meshes of their own, and each method has one cutoff for them and the slab. Atoms count as bonded within 1.22 times the sum of their covalent radii plus 0.1 Å, and hollows of different stacking aren't told apart. Wavenumbers are with the slab held still, so by the reduced mass the stretch of a bond to one of its atoms is too low, by up to about half where that atom is much the lighter.", "search": "The learned potential PET-MAD relaxed 112 starts, which were made by docking it at random sites. It then tried 96 changes to the lowest. Another learned potential relaxed 144 more starts. DFT relaxed 5 of the proposed structures.", "known_errors": ["Against 9 binding energies of H, O and small molecules on Ru, Rh and Ir, derived from measurements, the mean absolute error was 0.33 eV (29% of the mean size) in rev-vdW-DF2, 0.49 (43%) in r²SCAN+rVV10, 0.33 (29%) in optB88-vdW and 0.29 (25%) in RPBE. In rev-vdW-DF2, all of them were too strong. RPBE's error is mostly that of NH₃ and two alkanes, which it binds too weakly or not at all. In rev-vdW-DF2, 7 differences between them of over 0.2 eV (0.61 on average) were 25% off, and 100% had the right sign. So rev-vdW-DF2 missed our pass mark (0.2 eV and 25%, with differences under 50% off and 85% right in sign). Trends between faces are barely tested. No measured case had a halogen, a precursor or a large ligand, or was on Mo or a compound.", "In all 26 whole reactions that were checked against tabulated enthalpies (of metal halides, carbonyls and RuO₄), all four methods put the way from the gaseous precursor to the film too far uphill, by a mean 1.6 to 1.9 eV a molecule (47% to 57% of the mean size). Their spread doesn't show this error, and how it's shared among the steps is unknown.", "A random 75 early fragments were searched again, about three times as hard and from another seed. In rev-vdW-DF2 that found a state over 0.1 eV lower (3% of a mean formation energy) in 6 of them, by at most 0.8 eV. The larger ones among them had had about 50 to 65 starts on PET-MAD, where later ones have 112."], "first_starts_that_became_something_else_on_PET-MAD": {"AlH(Me-amd)* + H*": 39}, "adsorption_energy_eV": {"reaction": "AlH2(Me-amd)(g) → AlH2(Me-amd)*", "rev-vdW-DF2": -1.6, "r²SCAN+rVV10": -1.88, "optB88-vdW": -1.62, "RPBE": -0.24, "range": "1.64 eV, 123% of their mean size (0.28 eV without RPBE)", "signs": "agree"}, "formation_energy_eV": {"reaction": "Al(solid) + 4 CH4(g) + 2 NH3(g) → AlH2(Me-amd)* + 5.5 H2(g)", "rev-vdW-DF2": 2.51, "r²SCAN+rVV10": 2.88, "optB88-vdW": 2.21, "RPBE": 4.74, "range": "2.53 eV, 82% of their mean size (0.67 eV without RPBE)", "signs": "agree"}, "desorption": {"about": "Whole, by detailed balance with an ideal gas, assuming that every collision sticks with no barrier, on 15 sites a nm². It may react sooner. The adsorbate's atoms vibrate harmonically on a rigid slab, with imaginary modes and those under 50 cm⁻¹ raised to that, which understates the entropy of what is loosely bound.", "°C": [200, 300, 400], "rev-vdW-DF2_zero_point_change_on_adsorbing_eV": 0.07, "free_energy_of_adsorption_at_10_Pa_eV": {"rev-vdW-DF2": [-0.03, 0.28, 0.6], "r²SCAN+rVV10": [-0.31, 0.0, 0.32], "optB88-vdW": [-0.05, 0.26, 0.58]}, "log10_rate_constant_per_s": {"rev-vdW-DF2": [3.5, 6.3, 8.3], "r²SCAN+rVV10": [0.6, 3.9, 6.2], "optB88-vdW": [3.3, 6.2, 8.1], "range": [2.9, 2.4, 2.1]}, "unbound_at_this_structure_or_too_weakly_bound_for_a_rate_in": ["RPBE"]}, "in_rev-vdW-DF2": {"bonded": "Al to 3 Al and 1 Cu; N to 1 Al; H to 1 Al", "bonds_to_the_slab_Å": {"Al1–Cu(s)": [2.46], "Al1–Al(s)": [3.07, 3.1, 3.11], "N12–Al(s)": [1.97], "H18–Al(s)": [1.75]}, "own_bonds_Å": {"Al1–N6": 1.95, "C2–N6": 1.47, "N6–C7": 1.34, "C7–C8": 1.51, "C7–N12": 1.36, "N12–C13": 1.47, "Al1–H17": 1.6, "Al1–H18": 1.69}, "bader_charge_e": -0.43, "bader_charges_e": {"Al1": 2.05, "C2": 0.31, "N6": -1.36, "C7": 0.99, "C8": 0.01, "N12": -1.34, "C13": 0.31}, "work_function_eV": {"clean": 4.6, "with_it": 3.9}, "d_band_centre_of_the_bonded_atoms_when_clean_eV": -3.3, "largest_move_of_a_slab_atom_Å": 0.52, "wavenumbers_cm-1": "59 62 90 117 128 138 187 201 214 223 238 257 289 316 391 397 433 513 536 591 645 679 825 960 963 997 1023 1076 1084 1109 1132 1146 1342 1355 1382 1403 1407 1434 1434 1437 1444 1462 1494 1637 1796 2897 2907 2944 2973 2975 2995 3001 3026 3070", "poses_and_their_eV_above_it_on_the_structures_mesh": [["Al to 3 Al and 1 Cu; N to 1 Al; H to 1 Al", 0.0], ["Al to 4 Al and 1 Cu; N to 1 Al; H to 1 Cu; H to 1 Al", 0.08], ["Al to 2 Al and 1 Cu; N to 1 Al; H to 1 Al", 0.12], ["Al to 4 Al and 1 Cu; N to 1 Al; H to 1 Al (×2)", 0.21]], "structure_Å": "Al1 0.00 0.00 1.64; C2 1.07 -2.30 2.89; H3 0.93 -2.43 3.97; H4 1.85 -1.54 2.74; H5 1.45 -3.25 2.45; N6 -0.16 -1.85 2.22; C7 -1.27 -2.59 2.36; C8 -1.25 -3.78 3.29; H9 -2.05 -4.49 3.05; H10 -0.29 -4.31 3.22; H11 -1.38 -3.45 4.33; N12 -2.41 -2.27 1.71; C13 -3.65 -2.89 2.20; H14 -4.51 -2.32 1.81; H15 -3.77 -3.93 1.85; H16 -3.71 -2.87 3.30; H17 0.25 0.75 3.03; H18 -1.59 0.16 1.10; Al(s) 0.55 -1.86 -0.79; Cu(s) 1.48 0.45 -0.27; Al(s) -2.58 -0.98 0.23; Al(s) 0.15 2.55 -0.07"}, "run_times": ["a search for a fragment's poses with the learned potential PET-MAD (90 atoms): 747 s on 16 vCPUs (AMD EPYC).", "relaxations with a learned potential, and not DFT (90 atoms): 34 s on one shared H100.", "rev-vdW-DF2 relaxation of a slab, 6 runs (72 to 90 atoms): 53 to 474 s each on 16 vCPUs (AMD EPYC, Intel Xeon).", "rev-vdW-DF2 single point on a slab, with a search for lower electronic states, 4 runs (72 to 90 atoms): 18 to 295 s each on 16 vCPUs (AMD EPYC, Intel Xeon).", "r²SCAN+rVV10 single point on a slab, with a search for lower electronic states, 2 runs (72 to 90 atoms): 168 to 322 s each on 16 vCPUs (AMD EPYC, Intel Xeon).", "optB88-vdW single point on a slab, with a search for lower electronic states, 2 runs (72 to 90 atoms): 32 to 37 s each on 16 vCPUs (AMD EPYC, Intel Xeon).", "RPBE single point on a slab, with a search for lower electronic states, 2 runs (72 to 90 atoms): 27 to 105 s each on 16 vCPUs (AMD EPYC, Intel Xeon).", "rev-vdW-DF2 force constants of an adsorbate by finite differences in the DFT code, 3 runs (90 atoms): 444 to 1,027 s each on 16 vCPUs (AMD EPYC, Intel Xeon)."]}